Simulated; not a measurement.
{"formula": "Ta2FeCoRh2Zn2", "space_group": "P-4m2", "property": "magnetic moments under pressure", "method": {"name": "r²SCAN, from cells of slightly less and more volume with the shape and atoms relaxed, at 0 K", "program": "dft", "known_error": "In our tests of r²SCAN on three strongly magnetic metals, the net moment's fall with pressure was within 12% of the measured one in two of them, but three times too small in YFe₂, and in 29 crystals whose d ln m/d ln V was 1 or more, another meta-GGA found no magnetic order in half, and typically differed by a factor of two in the rest."}, "notes": ["The values leave out spin–orbit coupling.", "The remaining notes are on the crystal's structure and ground state.", "r²SCAN puts the magnetic metals Cr, Fe and Co too low in energy beside many of their compounds, so one that has been made can seem unstable, most of all where that element is among its competing phases.", "r²SCAN can give a metal moments that are too large, or that the real one lacks, and can choose the wrong order."], "values": {"log_moment_slope_with_log_volume": 4.06, "hydrostatic_bulk_modulus_GPa": 193}, "structure": {"cell": {"a": 4.271, "c": 6.07}, "sites": [["Ta", "2g", 0, 0.5, 0.2483], ["Fe", "1a", 0, 0, 0], ["Co", "1c", 0.5, 0.5, 0.5], ["Rh", "1b", 0.5, 0.5, 0], ["Rh", "1d", 0, 0, 0.5], ["Zn", "2g", 0, 0.5, 0.749]], "relaxed_in": "r²SCAN", "starting_structure": "a calculated one from the Open Quantum Materials Database"}, "ground_state": {"method": "r²SCAN", "program": "dft", "energy_above_hull_meV_per_atom": 67, "magnetic_order": "ferrimagnetic"}, "notes_on_the_results": {"notes": ["With 2% less and more volume (steps of 0.02 in ln V), and the shape and atoms relaxed, in the same magnetic order, the pressure changes by +4.14 and −3.57 GPa, which is a bulk modulus of 193 GPa. Each 1% of volume changes a by 0.34% and c by 0.32%.", "The integral of the spin density's size, which is 0.53 μB per atom, changes by −7.30% when squeezed and by +8.93% when stretched, so d ln m/d ln V is 4.06. The net moment changes by +0.103 and −0.190 μB per formula unit."]}, "run_times": {"this_property": ["r²SCAN relaxation in a fixed cell, 7 runs (8 atoms, 768 k-points, spin-polarised): from 18 s to 58 s (both of those: 3 steps) on 16 vCPUs, summing to 4.7 min."]}}